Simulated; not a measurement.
{"formula": "RbYNiS3", "space_group": "P2_1/m", "property": "refractive index and optical absorption", "method": {"name": "r²SCAN+rVV10 by independent particles, moved to HSE06's gap, without excitons, local fields, phonons or spin–orbit coupling", "program": "dft", "known_error": "We have no test on magnets, and in our tests on 54 other crystals with direct gaps over 1.2 eV, it missed the refractive index measured below the gap by 3% on average."}, "notes": ["HSE06 can open a false gap in a magnetic chalcogenide, pnictide or intermetallic compound of V, Cr, Fe, Co or Ni that is really a metal, or make a real gap far too wide: in one of our tests three times the measured one.", "The onsets share the error of HSE06's gap. In our tests on 44 magnetic insulators of 3d metals, HSE06 missed the measured gap, mostly an edge of absorption, by 0.7 eV on average, and was usually too wide.", "The remaining notes are on the crystal's structure and ground state.", "A non-collinear magnetic order, of which none was calculated, may be lower.", "r²SCAN's large moments can open a gap in a chalcogenide or pnictide of Fe, Co or Ni that is really a metal, as FeSe is, though a real gap may also be over twice as wide.", "r²SCAN+rVV10 can choose the wrong magnetic order, or give one to a crystal that really has none."], "caution": "Some of these results are doubtful; see the notes after them.", "values": {"refractive_index_at_long_wavelengths": 2.38, "electronic_permittivity": 5.67, "refractive_index_at_589_nm": 2.87, "refractive_index_at_589_nm_by_polarisation": {"at 30° from a": 2.09, "at 49° from c": 2.5, "at 10° from b": 3.76}, "birefringence_at_long_wavelengths": 0.703, "birefringence_at_589_nm": 1.667, "abbe_number": null, "onset_of_direct_absorption_at_1_per_μm_eV": 1.98, "onset_above_band_gap_eV": 0.19, "onset_of_direct_absorption_at_10_per_μm_eV": 2.3, "direct_absorption_at_589_nm_per_μm": 3.8, "efficiency_of_an_ideal_solar_cell_0.5_μm_thick_by_direct_absorption_percent": 19.9}, "structure": {"cell": {"a": 8.978, "b": 3.931, "c": 9.199, "beta": 108.3}, "sites": [["Rb", "2e", 0.198, 0.25, 0.2309], ["Y", "2e", 0.6666, 0.25, 0.1442], ["Ni", "2e", 0.0798, 0.25, 0.5912], ["S", "2e", 0.1206, 0.25, 0.8476], ["S", "2e", 0.5365, 0.25, 0.8377], ["S", "2e", 0.8228, 0.25, 0.4637]], "relaxed_in": "r²SCAN+rVV10", "starting_structure": "a calculated one from the Open Quantum Materials Database"}, "ground_state": {"method": "r²SCAN+rVV10", "program": "dft", "energy_above_hull_meV_per_atom": 84, "magnetic_order": "antiferromagnetic"}, "notes_on_the_results": {"notes": ["Every transition is moved up by 1.74 eV, which makes the least direct gap 1.98 eV, as in HSE06. The band gap in HSE06 is 1.79 eV, and without phonons nothing is absorbed between the two.", "The transition across r²SCAN+rVV10's least direct gap is weak: its Kane energy 2|p|²/m is 0.02 eV, as a mean over polarisations. No transition at that point up to 3.0 eV higher has a mean Kane energy of 1 eV.", "Some polarisation reaches 1 per μm at 1.98 eV, and at 2.42 eV all of them do, a spread of 0.44 eV. The first polarisation lies at 54° from a and the last at 27° from a, 81° apart.", "Up to 9 eV, the mean ε₂, smoothed by 0.1 eV, has peaks of 9.2 at 2.4 eV, 2.4 at 3.7 eV and 3.9 at 6.5 eV.", "Light of 589 nm lies above the direct gap, so the index there is the real part of a complex one, which we haven't tested and which can change fast with the wavelength. The mean index doesn't rise from 656 nm to 486, where it is 2.87 and 1.93, so it has no Abbe number.", "Sunlight (AM1.5G) offers 19.9 mA/cm² above the band gap of 1.79 eV, of which a film 500 nm thick on a mirror, with no reflection at its front, absorbs 14.6 by direct transitions. With only the radiative loss of a perfect absorber with that gap, a film's efficiency would be 19.9%. That is as uncertain as the absorption near the edge.", "The shift exceeds the gap that it corrects, so the strength of the absorption near the edge is uncertain. Where that absorption is strong, the index is uncertain too, even at long wavelengths. In a magnet one shift for all transitions is crude, and those within an ion's own shell, which colour many such crystals, are missing. Its magnetic order, with its orbitals, has less symmetry than the given structure, and so adds to any difference between polarisations. Domains, or warmth, would average that part out.", "The remaining notes are on the crystal's structure and ground state.", "In its magnetic order, a distortion strains the crystal by up to 0.5% and shifts atoms by up to 0.02 Å, which is averaged out in the structure that is given."]}, "run_times": {"this_property": ["HSE06 single point with band energies, 2 runs (24 atoms, 18 k-points, bands at 6 k-points, spin-polarised): 42 s to 1.9 min each on 32 vCPUs.", "PBEsol+U single point, 2 runs (24 atoms, 8 k-points, spin-polarised): 12 s each on 4 vCPUs (AMD EPYC).", "PBEsol+U search for the lowest filling of the orbitals (24 atoms, 8 k-points, spin-polarised, light settings): 4.8 min on 4 vCPUs (AMD EPYC).", "r²SCAN+rVV10 single point with independent-particle optics (24 atoms, 160 k-points, 80-point k-mesh for the optics, 264 bands, k·p interpolation between the k-points, spin-polarised): 8.6 min on 16 vCPUs (Intel Xeon).", "r²SCAN+rVV10 single point with independent-particle optics (24 atoms, 160 k-points, 1 k-point for the optics, 71 empty bands, spin-polarised): 96 s on 16 vCPUs (AMD EPYC).", "Together these used 4.5 vCPU-hours."]}}